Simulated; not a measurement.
{"formula": "NiPd3Sb8", "space_group": "R-3", "property": "electric field gradients and quadrupole couplings", "method": {"name": "r²SCAN", "program": "our DFT code", "known_error": "In our tests on 74 crystals, 83 quadrupole couplings of various elements lay typically 10% from the measured ones, and within 25% four times in five, though small ones can be far off."}, "notes": ["The gradients are for atoms at rest. Vzz is the tensor's principal value of largest size. A coupling is the size of eQVzz/h, for the isotope's tabulated quadrupole moment Q (Stone, IAEA, INDC(NDS)-0833, 2021). A site's number counts its element's sites in the structure's order.", "Spin–orbit coupling is left out, which can move the gradients at and beside Sb. In our tests it moved some heavy elements' by next to nothing, and Bi's in Bi₂Se₃ by over half.", "The gradient at Pd is what is left of large parts that cancel. In our repeats of gradients over 0.3 × 10²¹ V/m² that passed our other checks, our DFT code's and VASP's sizes differed by over a quarter at 3 of 36 sites of Pd and 12 of 55 of Pt.", "The gradient at Ni is less sure than the known error says. In our repeats of gradients over 0.3 × 10²¹ V/m² that passed our other checks, our DFT code's and VASP's sizes differed by over a quarter at 17 of 48 sites of Ni and 12 of 44 of Ir, against 4% of all others."], "caution": "Some of these results are doubtful; see the notes after them.", "values": {"sites": {"Ni": {"Vzz_1e21_V_per_m2": -2.22, "asymmetry": 0.0, "isotope": "61Ni", "quadrupole_coupling_size_MHz": 8.69, "highest_NQR_line_MHz": 4.34}, "Pd": {"Vzz_1e21_V_per_m2": -2.44, "asymmetry": 0.34, "isotope": "105Pd", "quadrupole_coupling_size_MHz": 38.9, "highest_NQR_line_MHz": 11.4}, "Sb1": {"Vzz_1e21_V_per_m2": 6.56, "asymmetry": 0.0, "Vzz_axis": "along c (towards a neighbouring Sb)", "isotope": "121Sb", "quadrupole_coupling_size_MHz": 86.1, "highest_NQR_line_MHz": 25.8}, "Sb2": {"Vzz_1e21_V_per_m2": 5.2, "asymmetry": 0.67, "Vzz_axis": "towards a neighbouring Sb", "isotope": "121Sb", "quadrupole_coupling_size_MHz": 68.3, "highest_NQR_line_MHz": 19.1}}}, "structure": {"cell": {"a": 9.124, "c": 11.235}, "sites": [["Ni", "3a", 0, 0, 0], ["Pd", "9e", 0.5, 0, 0], ["Sb", "6c", 0, 0, 0.3744], ["Sb", "18f", 0.0022, 0.2439, 0.1215]], "relaxed_in": "r²SCAN", "starting_structure": "a guess, made by putting other elements into another crystal's structure, and relaxing or resizing it with learned potentials"}, "ground_state": {"method": "r²SCAN", "program": "our DFT code", "energy_above_hull_meV_per_atom": 13, "magnetic_order": "none"}, "notes_on_the_results": {"notes": ["By Löwdin's projections, Sb1's p orbital along the axis of Vzz holds 1.00 electrons, and the two across it 1.14 each on average; Sb2's p orbital along the axis of Vzz holds 1.01 electrons, and the two across it 1.14 each on average. These counts move charge from anions to cations, so they compare only between sites with like neighbours, and to about 0.03 electron. In our tests an imbalance of under 0.2 electron followed the gradient poorly.", "At Ni and Pd, a coarser mesh of k-points may change the gradient by up to a quarter, or by 0.04 × 10²¹ V/m² where it is small."]}, "run_times": {"this_property": ["Our DFT code, r²SCAN single point with electric field gradients, 2 runs (12 atoms): 14 s (686 k-points) and 14 s (432 k-points) on 16 vCPUs (AMD EPYC).", "Our DFT code, r²SCAN single point (12 atoms, 432 k-points): 23 s on 16 vCPUs (AMD EPYC).", "Together these used 14 vCPU-minutes."]}}